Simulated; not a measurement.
{"property": "hyperfine couplings of a paramagnetic defect, as ESR and ENDOR would see them", "host": "α-Al₂O₃", "formula": "Al2O3", "defect": "Cl on a site of O next to Ga on a site of Al", "symbol": "Cl_O–Ga_Al", "charge": 0, "spin_S": "1/2", "method": "Every coupling is calculated by DFT, and not measured, in the plane-wave PAW program VASP 6.6.1 (a patched build), with the tensors as in Szász, Hornos, Marsman and Gali (Phys. Rev. B 88, 075202). Each is under its method's name: the screened hybrid HSE06; DD-PBE0, an unscreened hybrid with a share of 1/ε∞ = 0.322 of exact exchange (with ε∞ from r²SCAN in our DFT code); the meta-GGA r²SCAN; or the GGA PBEsol. With less exact exchange a trapped carrier tends to spread further. The cell has 190 sites, on r²SCAN's lattice from our DFT code, with the Γ point alone, a cutoff of 405 eV and the PAW files Al_GW, Cl_GW, Ga_d_GW and O. The starting structure and the spin came from an earlier search over sites, shapes and spins, in r²SCAN and HSE06 in our DFT code. HSE06 relaxed it at that spin, aiming at forces under 0.05 eV/Å. Each method was then made self-consistent at that one structure and spin, from HSE06's orbitals. The contact term includes VASP's perturbative term for the core's polarisation at O, which VASP finds with a GGA's potential in every method. It leaves out the frozen core's polarisation at Al, Cl and Ga. The calculation is scalar-relativistic, with no spin–orbit coupling, and so has no g shift and no orbital term. It has no vibrations either. Nuclear spins, moments and abundances are from EasySpin's table, after Stone (IAEA INDC(NDS)-0658 and 0650).", "lab_check": "For nuclei other than transition-metal guests' own, the method passed its check against 73 measured couplings of 45 centres: HSE06's median error in a coupling's size was 7%, with 65 within 30%. DD-PBE0's was 7%, r²SCAN's 10% and PBEsol's 19%. HSE06's median error in 16 measured quadrupole couplings' sizes was 8%, and 58 of 71 centres had the point group of their source's model. Signs weren't checked, and many of the measured values were read from abstracts or from others' tables. Another 8 measured centres have no finished calculation.", "known_error": "In tests in HSE06 on a few centres, the largest coupling of the atom with the most spin changed by up to 7% in a cell twice as large (5 centres, in SiC, AlN, Si₃N₄ and HfO₂), by up to 3% with a higher cutoff and finer grids (9 centres), and by under 1% when relaxed further (10). In the first two of those tests, weaker couplings changed by up to 11% and 6%. All of those were at the Γ point. For five more centres in smaller cells of InGaZnO₄, In₂O₃ and ZnO, three of them at a mean-value point, the higher cutoff and finer grids changed none by over 4%. In narrower gaps the spin reaches further, and the errors are larger: for Se⁺ in Si, in PBEsol, 512 sites on a mesh changed the nearest Si's coupling by about 20%, and a weaker one by over a factor of two. Each PAW file was tested on a few small radicals or free ions, against all-electron X2C in PySCF in the same functional, with the coupling's operator by our own code. Each isotope below has VASP's error in a for the worst test with s-like spin, and for the worst with pure p or d spin, whose a comes from polarisation alone, where there was such a test. Those errors are percentages of the all-electron HSE06 value, and a positive one lies on the side away from zero. With p or d spin, much of r²SCAN's and PBEsol's difference from HSE06 in a is this error in the core's treatment, so b and the atoms' spins compare the functionals more fairly. The field gradients weren't tested in that way. Quadrupole couplings of B, Zn, Ga, Ge and In may be somewhat off. Searching 61 defects again, with three times the random moves, found a lower state at 7 of their 183 stable charges (4%).", "definitions": "Couplings are for H = S·A·I, with the state's whole spin S, and include the sign of the isotope's magnetic moment. The isotropic part a is the contact term. The axial part b is half of the dipolar principal value of largest size, so an axial tensor has a + 2b along its axis and a − b across it. At g = 2, 28.0 MHz splits a line by 1 mT. Vzz is the electric field gradient's principal value of largest size, and η is |Vxx − Vyy|/|Vzz|. In the methods other than HSE06, b and Vzz are from the principal values whose axes lie nearest to HSE06's. An atom's spin is the net spin, in electrons, of all the space that is nearer to it than to any other atom, so a vacancy's is shared among its neighbours. The parts by angular momentum are those within its PAW sphere, which misses much of a diffuse orbital and can take in some of a neighbour's. Places are in Å from the defect's middle. They and the axes are in the Cartesian frame of the primitive cell below. A small v is a vacancy.", "notes": ["In the search this charge was never the lowest, at any Fermi level in the gap, so it would be seen only out of equilibrium, as after light or irradiation.", "The quadrupole coupling of Al may be somewhat too small, through its PAW file."], "structure_in_HSE06": {"in_words": "One Cl lies on a 4-fold site of O, with 3 Al at 2.13 to 2.23 Å, 1 Ga at 2.43 Å and 5 O at 2.70 to 2.75 Å. One Ga lies 0.50 Å from a 6-fold site of Al, with 5 O at 1.90 to 2.47 Å and 1 Cl at 2.43 Å. Those two atoms are 2.43 Å apart.", "atoms_as_element_x_y_z_spin": ["Cl -0.43 -0.70 0.89 0.05", "Ga 0.43 0.70 -0.89 0.45", "O 1.41 2.29 -1.26 0.12", "O -1.51 0.78 -1.27 0.10", "O 1.20 -1.12 -1.32 0.12", "Al -2.29 -0.73 1.93 0.00", "Al 0.49 -2.38 -0.09 0.00", "Al 0.42 0.81 2.30 0.00", "O 1.89 0.71 1.04 0.04", "O -0.41 1.99 1.05 0.02"]}, "spin_on_all_atoms_by_element": {"HSE06": {"Al": 0.03, "Cl": 0.05, "Ga": 0.45, "O": 0.48}, "DD-PBE0": {"Al": 0.02, "Cl": 0.05, "Ga": 0.46, "O": 0.47}, "r²SCAN": {"Al": 0.03, "Cl": 0.05, "Ga": 0.45, "O": 0.48}, "PBEsol": {"Al": 0.04, "Cl": 0.05, "Ga": 0.41, "O": 0.5}}, "isotopes": {"⁶⁹Ga": {"I": "3/2", "γ/2π_MHz/T": 10.248, "Q_barn": 0.171, "natural_abundance_percent": 60.108, "tests_on_radicals": {"with s-like spin": {"all_electron_a_in_HSE06_MHz": 1783, "VASP's_error_percent": {"HSE06": -1, "r²SCAN": -3, "PBEsol": 0}}, "with pure p spin": {"all_electron_a_in_HSE06_MHz": -310, "VASP's_error_percent": {"HSE06": 22, "r²SCAN": 31, "PBEsol": 5}}, "VASP's_error_in_b_in_HSE06_percent": -2}}, "³⁵Cl": {"I": "3/2", "γ/2π_MHz/T": 4.177, "Q_barn": -0.0817, "natural_abundance_percent": 75.78, "tests_on_radicals": {"with s-like spin": {"all_electron_a_in_HSE06_MHz": 75.1, "VASP's_error_percent": {"HSE06": 2, "r²SCAN": -10, "PBEsol": 9}}, "with pure p spin": {"all_electron_a_in_HSE06_MHz": -17.0, "VASP's_error_percent": {"HSE06": -28, "r²SCAN": 82, "PBEsol": -97}}, "VASP's_error_in_b_in_HSE06_percent": 0}}, "¹⁷O": {"I": "5/2", "γ/2π_MHz/T": -5.774, "Q_barn": -0.0256, "natural_abundance_percent": 0.038, "tests_on_radicals": {"with s-like spin": {"all_electron_a_in_HSE06_MHz": -275, "VASP's_error_percent": {"HSE06": 3, "r²SCAN": 15, "PBEsol": 6}}, "with pure p spin": {"all_electron_a_in_HSE06_MHz": -58.8, "VASP's_error_percent": {"HSE06": 5, "r²SCAN": 69, "PBEsol": 19}}, "VASP's_error_in_b_in_HSE06_percent": 2}}, "²⁷Al": {"I": "5/2", "γ/2π_MHz/T": 11.103, "Q_barn": 0.1466, "natural_abundance_percent": 100.0, "tests_on_radicals": {"with s-like spin": {"all_electron_a_in_HSE06_MHz": 640, "VASP's_error_percent": {"HSE06": -1, "r²SCAN": -5, "PBEsol": 0}}, "with pure p spin": {"all_electron_a_in_HSE06_MHz": -118, "VASP's_error_percent": {"HSE06": 4, "r²SCAN": 11, "PBEsol": -4}}, "VASP's_error_in_b_in_HSE06_percent": 0}}}, "about_the_shells": "No symmetry was imposed on the runs. The approximate point group has those of the crystal's operations that keep the nearby atoms within 0.07 Å (0.2 Å in a flexible network, if its bonds match), and the main spins and their couplings within 15%, in HSE06 or on a mesh if one was run. Spins and tensors are averaged over it, since the supercell and its k-point often have less symmetry than the defect. Where they split like nuclei by more than that, the group found is too low. A shell is the nuclei of one element that lie about as far from the defect's middle and whose principal values match within about 5% of the largest, by symmetry or by chance. Its values are their mean, and its place, neighbours and axis are those of one of them. Only the defect's own atoms, those with the most spin and the most strongly coupled are given, and none that lies nearly as close to the defect's image in the next cell. The values are for one frozen structure, whose spin can be gathered on fewer atoms than ESR finds. A real centre that hops or tunnels between like distortions shows their average, and one on another of the host's sites may differ.", "approximate_point_group": "C1", "shells": [{"nucleus": "⁶⁹Ga", "count": 1, "role": "the defect's own and the one with the most spin in HSE06", "place_Å": "0.43 0.70 -0.89", "neighbours": "3 O at 1.90 to 2.03 Å and 1 Cl at 2.43 Å", "spin_on_each_atom": {"HSE06": 0.451, "DD-PBE0": 0.456, "r²SCAN": 0.448, "PBEsol": 0.407}, "spin_in_its_sphere_in_HSE06": {"s": 0.412, "p": 0.008, "d": 0.009}, "isotropic_a_MHz": {"HSE06": 8755, "DD-PBE0": 8974, "r²SCAN": 8671, "PBEsol": 7799}, "axial_b_MHz": {"HSE06": 6.28, "DD-PBE0": 6.91, "r²SCAN": 6.39, "PBEsol": 4.18}, "principal_values_in_HSE06_MHz": [8767, 8751, 8746], "quadrupole_coupling_eQVzz/h_MHz": {"HSE06": 40.0, "DD-PBE0": 40.1, "r²SCAN": 39.9, "PBEsol": 39.7}, "η_in_HSE06": 0.64}, {"nucleus": "³⁵Cl", "count": 1, "role": "the defect's own", "place_Å": "-0.43 -0.70 0.89", "from_the_nearest_atom_with_the_most_spin_Å": 2.43, "neighbours": "3 Al at 2.13 to 2.23 Å and 1 Ga at 2.43 Å", "spin_on_each_atom": {"HSE06": 0.046, "DD-PBE0": 0.046, "r²SCAN": 0.046, "PBEsol": 0.047}, "spin_in_its_sphere_in_HSE06": {"s": 0.004, "p": 0.016, "d": 0.013}, "isotropic_a_MHz": {"HSE06": 35.2, "DD-PBE0": 35.8, "r²SCAN": 33.6, "PBEsol": 33.5}, "axial_b_MHz": {"HSE06": 4.85, "DD-PBE0": 4.86, "r²SCAN": 4.56, "PBEsol": 4.97}, "principal_values_in_HSE06_MHz": [44.9, 30.6, 30.2], "axis_of_b_in_HSE06": "-0.11 -0.62 0.78", "quadrupole_coupling_eQVzz/h_MHz": {"HSE06": 14.3, "DD-PBE0": 14.2, "r²SCAN": 13.7, "PBEsol": 13.7}, "η_in_HSE06": 0.94}, {"nucleus": "¹⁷O", "count": 1, "place_Å": "1.41 2.29 -1.26", "from_the_nearest_atom_with_the_most_spin_Å": 1.9, "neighbours": "3 Al at 1.81 to 1.93 Å and 1 Ga at 1.90 Å", "spin_on_each_atom": {"HSE06": 0.117, "DD-PBE0": 0.118, "r²SCAN": 0.118, "PBEsol": 0.117}, "spin_in_its_sphere_in_HSE06": {"s": 0.017, "p": 0.089}, "isotropic_a_MHz": {"HSE06": -155, "DD-PBE0": -159, "r²SCAN": -155, "PBEsol": -143}, "core's_part_of_a_in_HSE06_MHz": 13.6, "axial_b_MHz": {"HSE06": -19.3, "DD-PBE0": -19.6, "r²SCAN": -19.4, "PBEsol": -18.3}, "principal_values_in_HSE06_MHz": [-194, -136, -136], "axis_of_b_in_HSE06": "0.52 0.85 -0.11", "quadrupole_coupling_eQVzz/h_MHz": {"HSE06": 1.58, "DD-PBE0": 1.58, "r²SCAN": 1.53, "PBEsol": 1.54}, "η_in_HSE06": 0.73}, {"nucleus": "¹⁷O", "count": 1, "place_Å": "1.20 -1.12 -1.32", "from_the_nearest_atom_with_the_most_spin_Å": 2.03, "neighbours": "3 Al at 1.81 to 1.90 Å and 1 Ga at 2.03 Å", "spin_on_each_atom": {"HSE06": 0.116, "DD-PBE0": 0.117, "r²SCAN": 0.117, "PBEsol": 0.115}, "spin_in_its_sphere_in_HSE06": {"s": 0.016, "p": 0.085}, "isotropic_a_MHz": {"HSE06": -152, "DD-PBE0": -156, "r²SCAN": -153, "PBEsol": -137}, "core's_part_of_a_in_HSE06_MHz": 12.8, "axial_b_MHz": {"HSE06": -18.2, "DD-PBE0": -18.5, "r²SCAN": -18.4, "PBEsol": -17.2}, "principal_values_in_HSE06_MHz": [-188, -134, -133], "axis_of_b_in_HSE06": "-0.36 0.93 0.11", "quadrupole_coupling_eQVzz/h_MHz": {"HSE06": -1.48, "DD-PBE0": -1.5, "r²SCAN": -1.4, "PBEsol": -1.3}, "η_in_HSE06": 0.98}, {"nucleus": "¹⁷O", "count": 1, "place_Å": "-1.51 0.78 -1.27", "from_the_nearest_atom_with_the_most_spin_Å": 1.98, "neighbours": "3 Al at 1.83 to 1.93 Å and 1 Ga at 1.98 Å", "spin_on_each_atom": {"HSE06": 0.103, "DD-PBE0": 0.103, "r²SCAN": 0.103, "PBEsol": 0.103}, "spin_in_its_sphere_in_HSE06": {"s": 0.014, "p": 0.076}, "isotropic_a_MHz": {"HSE06": -131, "DD-PBE0": -134, "r²SCAN": -132, "PBEsol": -122}, "core's_part_of_a_in_HSE06_MHz": 11.7, "axial_b_MHz": {"HSE06": -16.5, "DD-PBE0": -16.7, "r²SCAN": -16.6, "PBEsol": -15.7}, "principal_values_in_HSE06_MHz": [-164, -115, -115], "axis_of_b_in_HSE06": "1.00 -0.05 0.07", "quadrupole_coupling_eQVzz/h_MHz": {"HSE06": 1.63, "DD-PBE0": 1.62, "r²SCAN": 1.58, "PBEsol": 1.6}, "η_in_HSE06": 0.96}, {"nucleus": "¹⁷O", "count": 1, "place_Å": "1.89 0.71 1.04", "from_the_nearest_atom_with_the_most_spin_Å": 2.42, "neighbours": "3 Al at 1.81 to 1.93 Å", "spin_on_each_atom": {"HSE06": 0.036, "DD-PBE0": 0.036, "r²SCAN": 0.035, "PBEsol": 0.037}, "spin_in_its_sphere_in_HSE06": {"s": 0.004, "p": 0.021}, "isotropic_a_MHz": {"HSE06": -33.8, "DD-PBE0": -34.2, "r²SCAN": -34.8, "PBEsol": -32.4}, "core's_part_of_a_in_HSE06_MHz": 3.28, "axial_b_MHz": {"HSE06": -4.8, "DD-PBE0": -4.84, "r²SCAN": -4.77, "PBEsol": -4.78}, "principal_values_in_HSE06_MHz": [-43.4, -29.0, -29.0], "axis_of_b_in_HSE06": "0.46 0.09 0.88", "quadrupole_coupling_eQVzz/h_MHz": {"HSE06": 2.3, "DD-PBE0": 2.34, "r²SCAN": 2.13, "PBEsol": 2.02}, "η_in_HSE06": 0.82}, {"nucleus": "¹⁷O", "count": 1, "place_Å": "-0.41 1.99 1.05", "from_the_nearest_atom_with_the_most_spin_Å": 2.47, "neighbours": "3 Al at 1.81 to 1.91 Å", "spin_on_each_atom": {"HSE06": 0.023, "DD-PBE0": 0.023, "r²SCAN": 0.022, "PBEsol": 0.025}, "spin_in_its_sphere_in_HSE06": {"s": 0.002, "p": 0.013}, "isotropic_a_MHz": {"HSE06": -17.2, "DD-PBE0": -17.3, "r²SCAN": -18.1, "PBEsol": -17.1}, "core's_part_of_a_in_HSE06_MHz": 2.07, "axial_b_MHz": {"HSE06": -3.05, "DD-PBE0": -3.05, "r²SCAN": -2.99, "PBEsol": -3.14}, "principal_values_in_HSE06_MHz": [-23.3, -14.3, -14.1], "axis_of_b_in_HSE06": "-0.41 0.24 0.88", "quadrupole_coupling_eQVzz/h_MHz": {"HSE06": 2.74, "DD-PBE0": 2.76, "r²SCAN": 2.57, "PBEsol": 2.47}, "η_in_HSE06": 0.93}, {"nucleus": "²⁷Al", "count": 1, "place_Å": "-2.29 -0.73 1.93", "from_the_nearest_atom_with_the_most_spin_Å": 4.18, "neighbours": "5 O at 1.78 to 2.00 Å and 1 Cl at 2.13 Å", "spin_on_each_atom": {"HSE06": 0.005, "DD-PBE0": 0.005, "r²SCAN": 0.005, "PBEsol": 0.005}, "spin_in_its_sphere_in_HSE06": {"s": 0.001, "p": 0.001, "d": 0.001}, "isotropic_a_MHz": {"HSE06": 11.8, "DD-PBE0": 10.9, "r²SCAN": 12.0, "PBEsol": 15.4}, "axial_b_MHz": {"HSE06": 0.66, "DD-PBE0": 0.65, "r²SCAN": 0.63, "PBEsol": 0.63}, "principal_values_in_HSE06_MHz": [13.1, 11.2, 11.0], "axis_of_b_in_HSE06": "0.94 -0.17 -0.31", "quadrupole_coupling_eQVzz/h_MHz": {"HSE06": -4.69, "DD-PBE0": -4.72, "r²SCAN": -4.55, "PBEsol": -4.59}, "η_in_HSE06": 0.81}], "agreement_between_methods": {"about": "Each is against HSE06. The overlap is 1 − Σ|s − s′|/Σ(|s| + |s′|) over all atoms, and is 1 where their spins are the same. The counts and the mean are over the shells above that have a principal value of 5 MHz or more in HSE06, and the mean is of the changes' sizes, in the principal value whose axis lies nearest to that of HSE06's largest.", "DD-PBE0": {"overlap_of_the_atoms'_spins": 0.99, "shells_with_the_same_sign_of_a": "8 of 8", "same_strongest_shell": true, "mean_change_in_the_largest_principal_value_percent": 2}, "r²SCAN": {"overlap_of_the_atoms'_spins": 0.99, "shells_with_the_same_sign_of_a": "8 of 8", "same_strongest_shell": true, "mean_change_in_the_largest_principal_value_percent": 2}, "PBEsol": {"overlap_of_the_atoms'_spins": 0.95, "shells_with_the_same_sign_of_a": "8 of 8", "same_strongest_shell": true, "mean_change_in_the_largest_principal_value_percent": 9}}, "host_crystal": {"space_group": "R-3c", "primitive_cell_Å": ["-4.7596 0.0000 0.0000", "2.3798 -4.1219 0.0000", "-2.3798 1.3740 4.3321"], "supercell_matrix": [[-2, -3, -1], [0, 2, -1], [3, 0, -1]], "nearest_image_Å": 12.7}, "run_times": ["a rough start in PBEsol or PBEsol+U, an HSE06 relaxation, and the couplings in HSE06 and then in the three other methods, in VASP (190 atoms): 2,623 s on 16 vCPUs (Intel Xeon)."]}